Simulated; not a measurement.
{"step": "Al(CH3)3Br* → Al(CH3)3* + Br*", "face": "D0₂₃-ZrAl₃(110)", "about": "Part of a network of reactions for the thermal atomic layer deposition of ZrAl3 on itself. The slab was cut from the crystal at rev-vdW-DF2's lattice (a = 4.007, c = 17.296 Å), and is 8.6 Å thick, with its lowest 57% of atoms held and Al outermost. In rev-vdW-DF2 it had the lowest surface energy of 26 endings of 5 low-index faces that aren't polar, each in its smallest cell, at chemical potentials midway between those of the film's equilibria with its two neighbouring solids. In rev-vdW-DF2's tests of this slab with Cl, CO and an adatom, a finer k-mesh than the energies' moved an energy of adsorption by up to 0.03 eV (1.9%), a wider cell (where the site was the same) by 0.01 eV (0.7%), and more held layers by 0.05 eV (3.6%), where the percentages are of those energies' mean size. The film is taken to be this form of the crystal, though it may grow in another, or be amorphous.", "method": "Plane-wave PAW DFT in our DFT code. rev-vdW-DF2 made the structures and vibrations, from starts that learned potentials proposed, and r²SCAN+rVV10, optB88-vdW and RPBE are single points on those structures. optB88-vdW is close kin to rev-vdW-DF2, so their agreement shows little, and RPBE has no dispersion, so it binds large fragments too weakly. A star marks what is adsorbed. Each fragment is alone in its cell on a clean face, where a film that grows is crowded and rough. Energies are electronic, with no zero-point energy unless they say so. The slab is Al66Zr18, with its lowest 48 atoms held, in a cell of 1.47 nm² by 27.5 Å, with a dipole correction. Its k-mesh is 2×2 shifted for structures and 3×3 shifted for energies, which are extrapolated from a Gaussian smearing of 0.2 eV. Each energy had a search for lower electronic states. rev-vdW-DF2's also tested for a magnet, and the other methods have spin only where it found one. Wavenumbers are with the slab held still, so by the reduced mass the stretch of a bond to one of its atoms is too low, by up to about half where that atom is much the lighter. Reactants and products are each at their lowest found, and apart, from runs that aren't among those timed here. For a metal complex that any cycle doses, a whole silane, H2, O2, O3 and N2O, that is only among the forms in which it lands from the gas. Atoms count as bonded within 1.22 times the sum of their covalent radii plus 0.1 Å, and hollows of different stacking aren't told apart.", "search": "The learned potential PET-MAD began 36 scans and 80 guesses with the bonds half made, and refined the lowest, which it also tried at 24 other places. Another learned potential climbed from 32 copies of the lowest tops. DFT tried 3 of the lowest paths, and a lower one may exist. Moves between sites and conformers are taken to be faster than the step. One calculator jumped between all these structures, which is the likely cause of any warning on its trajectory's energy.", "known_errors": ["Against 15 barriers of small molecules on Ru, Rh, Ir and NiAl, derived from measurements (three are those of functionals that match molecular beams, one of them RPBE), the mean absolute error was 0.41 eV (46% of the mean size) in rev-vdW-DF2, 0.50 (55%) in r²SCAN+rVV10, 0.35 (39%) in optB88-vdW and 0.16 (18%) in RPBE. On average rev-vdW-DF2 put the 7 from the gas 0.56 eV (77%) too low, the 5 splittings on the surface 0.29 eV (31%) too low and the 3 recombinations 0.28 eV (22%) too high. In rev-vdW-DF2, 29 differences between them of over 0.2 eV (0.87 on average) were 58% off, and 86% had the right sign. So rev-vdW-DF2 missed our pass mark (0.2 eV and 25%, with differences under 50% off and 85% right in sign). RPBE met it. Trends between faces are barely tested. No measured case had a halogen, a precursor or a large ligand, or was on Mo or a silicide.", "In all 26 whole reactions that were checked against tabulated enthalpies (of metal halides, carbonyls and RuO₄), all four methods put the way from the gaseous precursor to the film too far uphill, by a mean 1.6 to 1.9 eV a molecule (47% to 57% of the mean size). Their spread doesn't show this error, and how it's shared among the steps is unknown.", "A random 162 steps were searched again on PET-MAD alone, about three times as hard and from another seed. In rev-vdW-DF2 its top was over 0.1 eV lower (about 14% of a typical barrier) in 24, and that much higher in 11. Only 10 of the lower ones were converged saddles that lead to the products, and those were at most 0.5 eV lower.", "As a test of the program alone, VASP made r²SCAN+rVV10 single points on the same structures for 1099 steps of smaller fragments without spin. Its barriers differed from our DFT code's by a mean 0.004 eV (0.6% of their mean size), and by at most 0.03."], "outcome": "On the lowest proposed path DFT couldn't converge this step's saddle, so the barrier is only an estimate, which may be too high or too low. The top is no stationary point: DFT relaxed it with its reacting coordinates held where PET-MAD's path was highest, and with springs on any other bond within the adsorbate that was about to part. ", "reaction_energy_eV": {"rev-vdW-DF2": -0.73, "r²SCAN+rVV10": -0.92, "optB88-vdW": -0.58, "RPBE": -0.43, "range": "0.49 eV, 74% of their mean size (0.34 eV without RPBE)", "signs": "agree"}, "in_rev-vdW-DF2": {"apart": {"Al(CH3)3Br*": "Br to 2 Al", "Al(CH3)3*": "Al to 2 Al and 1 Zr; C to 1 Al (×2)", "Br*": "Br to 2 Al"}, "at_the_top": {"bonds_to_the_slab_Å": {"Br2–Al(s)": [2.56, 2.56]}, "own_bonds_Å": {"Al1–C3": 1.98, "Al1–C7": 1.97, "Al1–C11": 1.96}, "bader_charge_e": -0.88, "bader_charges_e": {"Al1": 2.25, "Br2": -0.82, "C3": -0.74, "C7": -0.74, "C11": -0.73}, "work_function_eV": {"clean": 4.21, "with_it": 4.21}, "largest_move_of_a_slab_atom_Å": 0.12, "wavenumbers_cm-1": "20i 10 37 49 53 67 72 78 112 127 138 143 167 170 187 500 523 550 572 621 630 683 727 732 1156 1171 1185 1387 1392 1396 1400 1402 1408 2900 2901 2924 2962 2963 2981 2985 2988 3016", "structure_Å": "Al1 0.00 0.00 3.63; Br2 3.03 -1.86 2.09; C3 -1.89 -0.25 3.12; H4 -2.28 0.44 2.36; H5 -2.11 -1.28 2.79; H6 -2.51 -0.09 4.03; C7 1.00 1.59 3.02; H8 0.34 2.33 2.53; H9 1.51 2.11 3.86; H10 1.80 1.30 2.32; C11 0.76 -1.24 4.95; H12 0.27 -1.08 5.92; H13 1.84 -1.11 5.09; H14 0.58 -2.29 4.67; Al(s) 1.99 -2.96 0.03; Al(s) 4.12 -0.79 0.03"}}, "run_times": ["a search for a fragment's poses with the learned potential PET-MAD (98 atoms): 978 s on 16 vCPUs (Intel Xeon).", "a search for a step's saddles with the learned potential PET-MAD (98 atoms): 1,834 s on 16 vCPUs (AMD EPYC).", "rev-vdW-DF2 search for a saddle and its ends in our DFT code, with the learned potential PET-MAD choosing the steps (98 atoms): 1,475 s on 16 vCPUs (AMD EPYC).", "rev-vdW-DF2 relaxation of a slab in our DFT code (84 atoms): 34 s on 16 vCPUs (Intel Xeon).", "rev-vdW-DF2 single point on a slab in our DFT code, with a search for lower electronic states, 3 runs (84 to 98 atoms): 20 to 515 s each on 16 vCPUs (AMD EPYC, Intel Xeon).", "r²SCAN+rVV10 single point on a slab in our DFT code, with a search for lower electronic states, 2 runs (84 to 98 atoms): 112 to 177 s each on 16 vCPUs (AMD EPYC).", "optB88-vdW single point on a slab in our DFT code, with a search for lower electronic states, 2 runs (84 to 98 atoms): 71 to 111 s each on 16 vCPUs (AMD EPYC, Intel Xeon).", "RPBE single point on a slab in our DFT code, with a search for lower electronic states, 2 runs (84 to 98 atoms): 30 to 39 s each on 16 vCPUs (AMD EPYC).", "searches for saddles and their ends with a learned potential, and not DFT (98 atoms): 19 s on one shared H100.", "rev-vdW-DF2 force constants of an adsorbate by finite differences in our DFT code, 3 runs (98 atoms): 407 to 657 s each on 16 vCPUs (AMD EPYC, Intel Xeon)."]}